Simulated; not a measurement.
{"formula": "Bi10Mo3O24", "space_group": "C2", "property": "point defect", "of": {"defect": "Cl on O's site", "site": ["O", "4c", 0.1757, 0.1386, 0.8372]}, "method": {"name": "r²SCAN supercell at one k-point, searched from several starting structures in PBEsol, relaxed in VASP, given its energies by single points in our DFT code, corrected for its size, and set against HSE06's band edges", "program": "VASP 6.6.1 for the supercells' structures, with our DFT code for their energies, our DFT code for the band edges and the permittivity, and pydefect 0.10.1 for the correction", "known_error": "Twenty donors' levels were 0.15 eV from measured ones on average, but the seven deeper than 0.1 eV were 0.4 off and the worst 1.4; formation energies were 0.5 eV off for Schottky and Frenkel pairs, nearly all in halides, and a like calculation of neutral oxygen vacancies was 0.8 eV off. All those tests but the oxygen vacancies' had VASP's energies for the supercells, and not our DFT code's. The cells weren't relaxed again in our DFT code, which would usually change the energies only slightly. A capture's relaxation and emission peak are more sensitive to that."}, "notes": ["Charges from +1 to −1 were calculated, in a supercell of 74 atoms whose images lie 10.4 Å apart. There, at one mean-value k-point, away from Γ, VASP relaxed 14 defect structures with PBEsol, and then, with r²SCAN, the best at each charge that the defect held. A relaxation stops, often at its first step in the second functional, once it is predicted to gain under 4 meV more in the first or 8 meV in the second, and that gain is counted. One that runs out of steps may have up to 50 meV left. The size correction (after Kumagai and Oba) uses a static permittivity of 24 to 39 by axis. Of three sites it is on the one that is lowest at a charge of +1, by 0.20 and 0.26 eV in PBEsol. Its other charges were started only there, and on another site its levels may differ. Of the 13 sites that O has, only three were calculated.", "Each charge's spin was chosen at a k-point that splits degenerate levels, and in PBEsol unless another came close there, so a higher one may be the true one. Only the nearest neighbours are listed, so longer bonds may be left out. In such a compound of Bi and Mo, HSE06's gap may be too wide as well as too narrow, and the levels' depths err with it. The edges' error also passes into the formation energies of charged states, and of those with a shallow or localised carrier.", "The remaining notes are on the crystal's structure and ground state.", "With spin–orbit coupling a gap in r²SCAN is usually too narrow, so it needn't be nearer the real one than the gap without."], "caution": "Some of these results are doubtful; see the notes after them.", "values": {"host_band_gap_eV": 3.82, "stable_charges": [1, 0], "further_charges_may_be_stable": true, "transition_levels": [{"charges": "+1/0", "above_valence_band_eV": 2.55, "below_conduction_band_eV": 1.27}], "formation_energy_with_fermi_level_at_valence_band_top_eV": {"+1": -0.64, "0": 1.91}, "formation_energy_with_fermi_level_in_mid_gap_eV": 1.27, "growth_for_these_energies": {"favours_the_defect": "most", "chemical_potentials_from_elements_at_0_K_eV": {"Cl": -2.13, "O": -2.19}, "in_equilibrium_with": ["elemental Bi", "solid Bi₂₄O₃₁Cl₁₀ from the Materials Project", "solid Bi₂MoO₆ from the Materials Project"]}, "unpaired_electrons": {"+1": 0, "0": 1}, "capture_of_a_carrier": {"charge_before": 0, "captures": "hole", "zero_phonon_line_eV": 2.55, "relaxation_energy_eV": 0.79, "mean_phonon_energy_meV": 71, "huang_rhys_factor": 11.0, "classical_barrier_to_nonradiative_capture_eV": 0.99, "emission_peak_if_radiative_eV": 1.76, "emission_width_at_300_K_eV": 0.59}}, "structure": {"cell": {"a": 23.734, "b": 5.658, "c": 8.729, "beta": 95.89}, "sites": [["Bi", "4c", 0.0367, 0.0003, 0.324], ["Bi", "4c", 0.0759, 0.5, 0.5907], ["Bi", "4c", 0.1483, 0.4789, 0.2475], ["Bi", "4c", 0.1929, 0.9182, 0.5458], ["Bi", "4c", 0.2397, 0.4764, 0.8126], ["Mo", "2a", 0, 0.5169, 0], ["Mo", "4c", 0.1265, 0.9575, 0.9251], ["O", "2b", 0, 0.2047, 0.5], ["O", "2b", 0, 0.7186, 0.5], ["O", "4c", 0.0102, 0.3472, 0.8353], ["O", "4c", 0.06, 0.6987, 0.0512], ["O", "4c", 0.0757, 0.892, 0.7666], ["O", "4c", 0.1029, 0.2669, 0.405], ["O", "4c", 0.1086, 0.1364, 0.0813], ["O", "4c", 0.1084, 0.7557, 0.4247], ["O", "4c", 0.171, 0.7153, 0.9892], ["O", "4c", 0.1757, 0.1386, 0.8372], ["O", "4c", 0.1757, 0.5725, 0.6438], ["O", "4c", 0.222, 0.7493, 0.3478], ["O", "4c", 0.2231, 0.2642, 0.313]], "relaxed_in": "r²SCAN", "starting_structure": "a calculated one from the Materials Project"}, "ground_state": {"method": "r²SCAN", "program": "our DFT code", "energy_above_hull_meV_per_atom": 0, "magnetic_order": "none"}, "notes_on_the_results": {"notes": ["Aligned by the mean electrostatic potential, HSE06's valence-band top lies 0.49 eV below r²SCAN's, and its conduction-band bottom 0.30 eV above r²SCAN's, whose gap is 3.03 eV with the supercell's settings. These values leave out spin–orbit coupling, which narrows the ground state's gap by 0.12 eV. Unless it is said below, a deep level stays put while those edges move, so its depth changes by that edge's shift.", "The formation energies and levels are from single points in our DFT code with r²SCAN, at the same k-point, on the structures that VASP relaxed: the perfect cell's and the defect's at charges of +1, 0 and −1. The elements' energies are our DFT code's too, as the chemical potentials are. The structures, the spins, the orbitals that decide which states count and the relaxation that follows a capture are VASP's. So are r²SCAN's own gap and band edges above, and the energy by which the perfect crystal traps a carrier, which therefore compares only roughly with the energies here.", "At a charge of +1, it has 1 Mo at 2.51 Å, 1 Bi at 2.77 Å and 3 O at 2.84 to 2.97 Å, where O had 1 Mo at 1.78 Å, 1 Bi at 2.46 Å and 3 O at 2.75 to 2.79 Å, and lies 0.3 Å off the site, and one Mo atom has moved 0.7 Å away from the defect's site. At a charge of 0, with one unpaired electron and 75% of the atoms' spin on one Mo, it has 1 Mo at 2.46 Å, 1 Bi at 2.77 Å and 2 O at 2.92 to 2.99 Å, where O had 1 Mo at 1.78 Å, 1 Bi at 2.46 Å and 2 O at 2.75 to 2.79 Å, and lies 0.3 Å off the site. At a charge of −1, with two unpaired electrons and 75% of the atoms' spin on one Mo, it has 1 Mo at 2.45 Å, 1 Bi at 2.75 Å and 1 O at 2.96 Å, where O had 1 Mo at 1.78 Å, 1 Bi at 2.46 Å and 1 O at 2.75 Å.", "At a charge of 0 the defect can capture a hole from the valence-band top, which frees 2.55 eV. The atoms then move, by 3.1 amu^½ Å in mass-weighted distance, and give 0.79 eV to phonons, so the emission peaks at 1.76 eV. Of that relaxation, 0.26 eV is the correction for the cell's size, mostly for the ions' polarisation beyond it. The motion and its forces are only those within the cell. By the forces that set off that motion, the phonons' mean energy is 71 meV, and so the Huang–Rhys factor is 11. That makes the band 0.56 eV wide at half its height in the cold, and 0.59 eV at 300 K. The two states' parabolas cross 0.99 eV up, which is the classical barrier to capture without light. Any error in HSE06's gap passes into these energies. Stiff modes rule the phonons' mean energy, so the Huang–Rhys factor is a lower bound. The hole is taken from its band's edge, though by this method it first traps itself in this crystal, by 0.48 eV, which would lower the zero-phonon line by as much. In our tests in GaN, this method's emission peaks were 0.15 to 0.9 eV too low.", "At a charge of −1, but for the move of the conduction-band bottom to HSE06's, electrons are bound hardly more deeply than in the perfect crystal, if at all, and may lie on the host. So that charge isn't counted. Whether a charge more negative than 0 is stable isn't known, since that turns on an energy that this method can't give.", "These numbers aren't settled, and are only for information. With the Fermi level at the valence-band top, the formation energy came out at 4.98 eV at a charge of −1. Counted from the valence-band top, the runs put the level (0/−1) at 3.07 eV.", "Cl₂ and O₂ are taken as no richer than at 1000 K and 1 bar, and all else is at 0 K. With the Fermi level less than 0.64 eV above the valence-band top its energy is below zero, so it would form until it had pushed the Fermi level back. The supercell's shape and volume were held, and the strain around this Cl reaches its images, so the formation energies may be too high or too low.", "The remaining notes are on the crystal's structure and ground state.", "The ground state's band edges weren't searched for again with spin–orbit coupling, so its gap with that may be too wide.", "Without spin–orbit coupling, a wide gap in r²SCAN of an oxide of Bi is typically within about 10% of the measured edge of absorption."]}, "run_times": {"this_property": ["Our DFT code, r²SCAN single point (37 atoms, 25 k-points): 18 s on 16 vCPUs (AMD EPYC).", "Our DFT code, r²SCAN single point, 4 runs (74 atoms, 1 k-point): from 19 s to 2.2 min (spin-polarised, charged cell) on 4 vCPUs (Intel Xeon), summing to 4.4 min.", "Our DFT code, HSE06 single point with band energies (37 atoms, 15 k-points, bands at 4 k-points): 6.4 min on 16 vCPUs (AMD EPYC).", "Our DFT code, r²SCAN single point with band energies (37 atoms, 36 k-points, bands at 4 k-points): 24 s on 16 vCPUs (AMD EPYC).", "Our DFT code, r²SCAN DFPT Γ-point phonons, permittivity and Born charges with their ground state (37 atoms, 25 k-points, further k-points of its own for the field's response): 4.8 min on 16 vCPUs (AMD EPYC).", "Our DFT code, r²SCAN DFPT Γ-point phonons with their ground state (37 atoms, 80 k-points): 26 min on 16 vCPUs (AMD EPYC).", "pydefect, finite-size charge corrections, 14 runs: 2 to 3 s each on 4 vCPUs (AMD EPYC), summing to 29 s.", "Its runs, timed or not, include those on the perfect crystal, and any on an element, but not those behind its hull of competing phases."]}}